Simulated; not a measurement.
{"formula": "Y5Sc2", "space_group": "C2/c", "property": "relaxed structure and formation energy", "method": {"name": "r²SCAN", "program": "dft", "known_error": "On alloys and other crystals with few anions or none in our tests, it missed measured formation enthalpies by 0.05 eV per atom and volumes by 1.5% on average. Its competing phases and elements may have used any of our builds. Put on one zero, their energies agreed within 0.13 meV per atom in nine of ten, but about one magnetic run in fifty ended in another state."}, "notes": ["A learned potential took the relaxation's first steps, and DFT finished it. No distortion of lower symmetry was looked for, except any that an order of spins or orbitals brings, so the crystal may be unstable against one.", "The hull is built from a list of measured and predicted phases of these elements, in the same method. Most of those were relaxed by a learned potential and then loosely by DFT, which in a few left the potential's cell as it was.", "In our tests the cohesive energies of 22 transition metals missed by 0.4 eV per atom on average, and a compound carries its elements' errors in proportion.", "The states at the Fermi level are averaged over about 0.1 eV.", "A label such as Y1 counts that element's sites, in the structure's order.", "The formation energy is relative to hcp Y (ferromagnetic in r²SCAN, unlike the real metal; the moments lower that metal by about 40 meV per Y atom) and hcp Sc (ferromagnetic in r²SCAN, unlike the real metal; the moments lower that metal by about 40 meV per Sc atom).", "Our list of phases has no other structure of this formula, so none was compared.", "r²SCAN can give a metal moments that are too large, or that the real one lacks, and can choose the wrong order."], "caution": "Some of these results are doubtful; see the notes after them.", "values": {"formation_energy_eV_per_atom": 0.03, "energy_above_hull_meV_per_atom": 30, "cohesive_energy_eV_per_atom": 4.06, "band_gap_eV": 0.0, "states_at_fermi_level_per_eV_per_atom": 0.89, "unenhanced_sommerfeld_coefficient_mJ_per_K2_per_mol_of_atoms": 2.1, "density_g_per_cm3": 4.07, "volume_Å3_per_atom": 31.13, "magnetic_order": "ferromagnetic", "kind_of_order_is_decided_in_this_method": false, "net_moment_μB_per_formula_unit": 4.7, "dimensions_of_bonding": 3, "is_polar": false, "nearest_neighbours_Å": {"Y–Sc": 3.41}, "neighbours": {"Y1": "6 Sc (2 at 3.46, 2 at 3.49 and 2 at 3.62 Å) and 6 Y (4 at 3.51 and 2 at 3.53 Å) [anticuboctahedron]", "Y2": "4 Sc at 3.41 to 3.58 Å and 8 Y at 3.51 to 3.67 Å [anticuboctahedron]", "Y3": "3 Sc (1 at 3.52, 1 at 3.54 and 1 at 3.58 Å) and 9 Y at 3.52 to 3.63 Å [anticuboctahedron]", "Sc": "10 Y at 3.41 to 3.62 Å and 2 Sc at 3.46 and 3.51 Å [anticuboctahedron]"}, "lowest_mixture_of_other_formulas": [{"formula": "Y", "share_of_atoms": 0.714}, {"formula": "Sc", "share_of_atoms": 0.286}], "energy_above_that_mixture_meV_per_atom": 30}, "structure": {"cell": {"a": 15.632, "b": 6.137, "c": 9.108, "beta": 94.11}, "sites": [["Y", "4e", 0, 0.178, 0.25], ["Y", "8f", 0.1373, 0.1716, 0.9616], ["Y", "8f", 0.216, 0.3395, 0.3219], ["Sc", "8f", 0.0698, 0.3368, 0.6071]], "relaxed_in": "r²SCAN", "before_relaxation": {"source": "a calculated one from the Alexandria database", "space_group": "C2/c", "cell": {"a": 15.364, "b": 6.15, "c": 9.006, "beta": 96.24}, "sites": [["Y", "4e", 0, 0.1748, 0.25], ["Y", "8f", 0.1373, 0.1719, 0.9616], ["Y", "8f", 0.2163, 0.3374, 0.322], ["Sc", "8f", 0.0697, 0.3371, 0.6067]]}}, "notes_on_the_results": {"notes": ["The relaxed crystal is itself among the listed phases, one from Alexandria.", "The magnetic order is undecided, since the lowest states are too close to rank with confidence."]}, "run_times": {"relaxation_and_ground_state": ["The learned potential PET-MAD, first guess at the structure, which DFT may not use (14 atoms): 17 s on 4 vCPUs (AMD EPYC).", "r²SCAN single point (14 atoms, 24 k-points, spin-polarised): 28 s on 4 vCPUs (AMD EPYC).", "r²SCAN single point, 35 runs: from 10 s (14 atoms, 120 k-points, light settings) to 2.2 min (28 atoms, 120 k-points, spin-polarised) on 16 vCPUs (AMD EPYC), summing to 26 min.", "r²SCAN relaxation, 2 runs (spin-polarised): 27 s (14 atoms, 100 k-points, 4 steps) and 5.0 min (28 atoms, 48 k-points, 8 steps) on 16 vCPUs (AMD EPYC).", "r²SCAN single point, 2 runs (14 atoms, 120 k-points, spin-polarised, light settings): 5.4 to 5.8 min each on 16 vCPUs (AMD EPYC).", "r²SCAN single point with band energies (14 atoms, 240 k-points, bands at 164 k-points, spin-polarised): 73 s on 16 vCPUs (AMD EPYC).", "Together these used 12 vCPU-hours."]}}